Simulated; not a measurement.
{"formula": "Y3Bi2Se", "space_group": "P-3m1", "property": "plasma frequency and Fermi velocity", "method": {"name": "r²SCAN+rVV10", "program": "The DFT code and BoltzTraP2 26.3.1", "known_error": "In our tests on 28 metals, its plasma frequencies missed the measured ones by 13% in the median and were mostly too high, most of all in the magnets Fe and FeSn, at 1.7 and 2.6 times the measured."}, "notes": ["BoltzTraP2 interpolated the bands from 303 irreducible k-points. The sums over the Fermi surface are at 300 K, without spin–orbit coupling. The plasma frequency is Drude's, unscreened. All electrons are taken to have one mean free path λ, which isn't calculated. Correlations that make electrons heavier are left out."], "values": {"plasma_frequency_eV": 3.27, "rms_fermi_velocity_1e5_m_per_s": 6.42, "resistivity_times_mean_free_path_1e-16_ohm_m2": 30.1, "lowest_plasma_frequency_eV": 2.38, "highest_plasma_frequency_eV": 3.64, "resistivity_times_mean_free_path_along_best_axis_1e-16_ohm_m2": 24.5, "resistivity_times_mean_free_path_along_worst_axis_1e-16_ohm_m2": 55.0}, "structure": {"cell": {"a": 4.325, "c": 10.573}, "sites": [["Y", "1a", 0, 0, 0], ["Y", "2d", "1/3", "2/3", 0.3495], ["Bi", "2d", "1/3", "2/3", 0.8246], ["Se", "1b", 0, 0, 0.5]], "relaxed_in": "r²SCAN+rVV10", "starting_structure": "a calculated one from the Open Quantum Materials Database"}, "ground_state": {"method": "r²SCAN+rVV10", "program": "dft", "energy_above_hull_meV_per_atom": 18, "magnetic_order": "none"}, "notes_on_the_results": {"notes": ["The plasma frequency is 3.64 eV in the ab plane and 2.38 along c, with a root mean square of 3.27. On their own k-mesh, these sums have 0.28 states per eV and atom at the Fermi level.", "The resistivity times λ is 24.5 × 10⁻¹⁶ Ω m² in the ab plane and 55.0 along c, with a harmonic mean of 30.1."]}, "run_times": {"this_property": ["r²SCAN+rVV10 single point with band energies (6 atoms, 243 k-points, bands at 68 k-points): 12 s on 4 vCPUs (AMD EPYC).", "r²SCAN+rVV10 single point with band energies, 4 runs (6 atoms, 243 k-points): from 7 s (bands at 119 k-points) to 10 s (bands at 320 k-points) on 16 vCPUs (AMD EPYC), summing to 34 s.", "BoltzTraP2, band interpolation and Boltzmann transport, 3 runs (6 atoms, 4 bands): from 4 s (68 irreducible k-points) to 4 s (303 irreducible k-points) on 4 vCPUs (AMD EPYC), summing to 12 s.", "Together these used 11 vCPU-minutes."]}}